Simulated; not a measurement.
{"formula": "Hf2Rh3In", "space_group": "P4/mmm", "property": "electric field gradients and quadrupole couplings", "method": {"name": "r²SCAN", "program": "dft", "known_error": "In our tests on 74 crystals, 83 quadrupole couplings of various elements lay typically 10% from the measured ones, and within 25% four times in five, though small ones can be far off."}, "notes": ["The gradients are for atoms at rest. Vzz is the tensor's principal value of largest size. A coupling is the size of eQVzz/h, for the isotope's tabulated quadrupole moment Q (Stone, IAEA, INDC(NDS)-0833, 2021). A site's number counts its element's sites in the structure's order.", "Spin–orbit coupling is left out, which can move the gradients at and beside Hf and In. In our tests it moved some heavy elements' by next to nothing, and Bi's in Bi₂Se₃ by over half."], "caution": "Some of these results are doubtful; see the notes after them.", "structure": {"cell": {"a": 3.319, "c": 9.299}, "sites": [["Hf", "2g", 0, 0, 0.1717], ["Rh", "1c", 0.5, 0.5, 0], ["Rh", "2h", 0.5, 0.5, 0.3268], ["In", "1b", 0, 0, 0.5]], "relaxed_in": "r²SCAN", "starting_structure": "a calculated one from the Alexandria database"}, "values": {"sites": {"Hf": {"Vzz_1e21_V_per_m2": 6.02, "asymmetry": 0.0, "isotope": "177Hf", "quadrupole_coupling_size_MHz": 490, "highest_NQR_line_MHz": 105}, "Rh1": {"Vzz_1e21_V_per_m2": -2.19, "asymmetry": 0.0}, "Rh2": {"Vzz_1e21_V_per_m2": -2.1, "asymmetry": 0.0}, "In": {"Vzz_1e21_V_per_m2": -4.6, "asymmetry": 0.0, "Vzz_axis": "along c (towards a neighbouring Hf)", "isotope": "115In", "quadrupole_coupling_size_MHz": 85.9, "highest_NQR_line_MHz": 14.3}}}, "ground_state": {"method": "r²SCAN", "program": "dft", "energy_above_hull_meV_per_atom": 60, "magnetic_order": "none"}, "notes_on_the_results": {"notes": ["By Löwdin's projections, In's p orbital along the axis of Vzz holds 0.83 electrons, and the two across it 0.72 each on average. These counts move charge from anions to cations, so they compare only between sites with like neighbours, and to about 0.03 electron. In our tests an imbalance of under 0.2 electron followed the gradient poorly.", "At Hf, Rh1 and Rh2, a coarser mesh of k-points may change the gradient by up to a quarter, or by 0.04 × 10²¹ V/m² where it is small."]}, "run_times": {"this_property": ["r²SCAN single point with electric field gradients (6 atoms, 3,888 k-points): 29 s on 16 vCPUs (Intel Xeon).", "r²SCAN single point with electric field gradients (6 atoms, 1,800 k-points): 17 s on 4 vCPUs (AMD EPYC).", "r²SCAN single point (6 atoms, 864 k-points): 27 s on 4 vCPUs (Intel Xeon).", "Together these used 11 vCPU-minutes."]}}